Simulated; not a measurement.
{"material": "amorphous SiO₂/largely crystalline HfO₂ with an oxide layer of 75% Mg and 25% La", "family": "dipole layers between amorphous silica and largely crystalline hafnia", "design": {"dopant": "La", "codopant": "Mg", "share": 75}, "added_cations_1e14_per_cm2": {"La": 1.81, "Mg": 5.44}, "method": "Learned potentials made this structure. NEP89 quenched the two films, and PET-MAD relaxed them, and then, with every mass set to 25 u, melted the middle of the stack at 5000 K, held it at 3200 K for 4.5 ps, cooled it to 1400 K in 9 ps and then to 100 K, and relaxed it. r²SCAN at 500 eV (PAW, Γ point, dipole correction) then relaxed it for up to 12 steps, towards 0.12 eV/Å. Atoms tagged 0 stayed where the potentials put them, and those tagged 2 moved as one body. The undoped stacks' and crystalline oxides' values were calculated beforehand in the DFT code, with the same PAW files. A threshold shift is the vacuum step of a blank, which is the same stack with a layer of HfO₂, less this stack's.", "check_against_measurements": "This method missed its check: for six elements, differences between mean shifts were 0.32 V off, where 0.25 was allowed and predicting no change gives 0.44. That supports a large change's direction, and not its size. The other quantities are unchecked.", "limits": "There is no silicon channel, gate metal or fixed charge, and the layer was put at the interface by hand. The potentials have no explicit long-range electrostatics. PET-MAD's energies favour large dipoles more than r²SCAN's do, so it probably exaggerates differences between layers. The slab's free faces can set its gap. The melt's height is fixed by an assumed volume for each oxide, which the added thickness mostly repeats.", "note": "This is one small glass. Its step scatters from glass to glass by 0.6 to 1.2 V, depending on the layer, so only the mean of many is a prediction. A state's shares are as the DFT code divides it among the atoms, and another division would give other shares.", "zero_of_the_shifts": "The blank only adds HfO₂ to HfO₂, which should shift nothing, yet its vacuum step lies 0.26 ± 0.05 V from that of the stack with no layer, for an unknown cause. So the zero of these shifts is unsure by about that much, and those from the blank were mostly more negative than the measured ones.", "threshold_shift_of_all_cells_V": {"mean": -0.414, "standard_error": 0.083, "cells": 127, "mean_from_the_stack_with_no_layer": -0.152}, "r2SCAN": {"vacuum_step_hafnia_less_silica_eV": -1.321, "slab_gap_eV": 3.92, "highest_filled_state_shares": {"O": 0.94, "Si": 0.04, "Hf": 0.0, "La": 0.0, "Mg": 0.01}, "lowest_empty_state_shares": {"O": 0.39, "Si": 0.0, "Hf": 0.6, "La": 0.0, "Mg": 0.0}, "threshold_shift_V": 0.355, "largest_force_left_eV_per_angstrom": 0.092, "dopants": {"La": {"effective_coordination_number": 4.56, "oxygen_bond_angstrom": 2.417, "share_of_its_oxygens_on_Si": 0.27, "share_of_its_oxygens_on_Hf": 0.64}, "Mg": {"effective_coordination_number": 4.02, "oxygen_bond_angstrom": 2.025, "share_of_its_oxygens_on_Si": 0.5, "share_of_its_oxygens_on_Hf": 0.59}}, "Si_O_Si_bridges": 43, "oxygens_on_one_Si": 10, "O_O_bonds": 0}, "HSE06_on_that_structure": {"vacuum_step_hafnia_less_silica_eV": -1.454, "slab_gap_eV": 4.994}, "structure_from_the_learned_potentials": {"cell_angstrom": [10.5, 10.5, 28.0], "elements": "O Si Si Si O O O Si O O O O O O O Si O O Si Si O O Si O O Si O O Si O Si O Si O Si O O O Si O O O O O Si Si O O O Si O O O O Si O O Si O O O O O Si O Si O Si Si Si O O O O Hf O O O Hf Hf O Hf O Hf Hf O O Hf O O O O Hf O O O O Hf Hf O O O Hf O O Hf O O O O Hf O Hf Hf O O Hf Hf Hf O O O O O O O O O Hf O O Hf Hf Hf Hf O O O O Hf O O O O O O La La Mg O Mg O O Mg O O O Mg Mg O Mg", "tags": "00010101100101010011101101110001011110000001000010010101011110101100010112121211111222221212111212222222112122211212121121221211112122121122211111111111111111111", "positions_angstrom": [[7.743, 0.365, 5.452], [9.655, 6.299, 8.07], [7.18, 1.645, 6.327], [8.644, 5.231, 10.71], [1.966, 5.513, 5.654], [2.77, 4.03, 9.569], [10.245, 7.582, 7.285], [2.528, 9.185, 10.152], [1.384, 10.292, 10.798], [6.762, 8.245, 5.257], [7.498, 1.3, 7.905], [8.486, 8.941, 12.825], [8.402, 5.485, 7.42], [4.078, 9.325, 10.56], [0.429, 5.288, 7.992], [5.617, 5.98, 13.521], [3.124, 0.401, 6.678], [3.268, 7.054, 7.416], [1.729, 6.864, 11.876], [2.371, 3.827, 11.128], [9.132, 3.668, 10.445], [9.973, 4.476, 5.7], [5.969, 6.303, 10.657], [6.826, 7.63, 11.043], [5.882, 6.712, 7.245], [7.044, 8.372, 12.47], [7.043, 5.177, 10.258], [6.8, 10.126, 10.05], [1.796, 0.036, 7.548], [5.55, 1.588, 6.127], [4.544, 6.226, 8.003], [0.405, 7.436, 12.596], [3.195, 3.532, 8.095], [9.312, 6.353, 9.661], [8.853, 2.362, 11.364], [8.873, 5.533, 12.236], [7.303, 2.239, 11.889], [1.057, 1.199, 8.443], [6.973, 10.341, 8.454], [4.412, 6.795, 5.118], [4.245, 4.676, 7.62], [9.366, 8.758, 5.266], [4.045, 2.17, 8.203], [5.152, 5.888, 11.981], [7.913, 9.271, 5.846], [8.308, 4.665, 6.023], [7.144, 5.593, 5.219], [2.264, 9.379, 8.594], [3.511, 3.528, 12.162], [2.872, 6.86, 5.838], [5.365, 10.351, 8.096], [4.815, 6.516, 9.554], [7.734, 9.245, 7.495], [1.985, 7.719, 10.522], [6.051, 6.814, 5.633], [1.344, 2.48, 10.982], [7.751, 3.126, 5.997], [5.385, 10.268, 10.969], [6.471, 7.392, 13.688], [2.956, 7.3, 12.875], [9.227, 6.362, 15.147], [1.903, 3.441, 7.083], [3.122, 8.143, 15.415], [0.908, 4.65, 6.56], [1.576, 5.245, 11.6], [2.972, 6.864, 14.449], [0.64, 10.018, 6.577], [0.274, 8.526, 6.086], [4.538, 0.976, 7.245], [0.769, 1.231, 10.1], [1.712, 7.989, 5.448], [5.922, 9.614, 12.435], [8.585, 9.478, 17.6], [2.267, 5.866, 21.061], [4.992, 2.548, 18.767], [10.24, 2.37, 20.854], [8.697, 1.667, 18.183], [2.268, 9.366, 21.064], [10.22, 9.423, 18.674], [10.327, 5.837, 18.67], [5.885, 2.201, 16.957], [5.696, 5.785, 18.536], [8.535, 6.25, 18.018], [3.734, 9.365, 22.461], [6.398, 0.622, 21.359], [7.513, 2.373, 21.062], [4.985, 5.871, 20.877], [6.398, 7.62, 21.36], [3.414, 3.684, 15.754], [5.028, 0.619, 22.834], [4.14, 4.36, 18.464], [7.844, 4.122, 22.878], [4.966, 9.076, 18.693], [5.761, 9.613, 16.918], [3.366, 1.592, 18.438], [7.51, 9.372, 21.064], [1.494, 5.951, 17.428], [3.733, 2.364, 22.461], [8.99, 2.37, 22.442], [10.283, 7.62, 22.809], [7.842, 0.623, 22.877], [10.239, 5.869, 20.854], [3.732, 5.865, 22.459], [4.985, 9.37, 20.878], [9.932, 4.224, 17.317], [7.262, 0.569, 17.324], [2.585, 7.614, 22.878], [6.092, 0.535, 19.139], [2.586, 4.115, 22.877], [5.029, 7.616, 22.834], [1.154, 0.615, 21.342], [0.677, 7.667, 19.18], [5.348, 3.612, 15.508], [1.154, 4.115, 21.339], [3.129, 9.453, 18.106], [2.585, 0.615, 22.882], [2.232, 0.558, 17.222], [8.99, 5.869, 22.442], [10.393, 2.508, 18.557], [1.01, 4.19, 19.302], [10.284, 4.117, 22.81], [0.748, 0.632, 19.103], [10.281, 0.62, 22.81], [5.029, 4.119, 22.835], [1.698, 5.932, 14.755], [4.986, 2.372, 20.878], [4.008, 7.053, 18.343], [6.258, 4.561, 13.888], [8.34, 5.104, 16.31], [0.537, 3.64, 14.481], [2.268, 2.364, 21.063], [7.707, 1.982, 14.034], [1.153, 7.616, 21.339], [8.989, 9.37, 22.442], [1.535, 4.232, 16.012], [7.512, 5.87, 21.062], [1.068, 2.264, 16.953], [6.471, 4.075, 19.308], [7.844, 7.62, 22.876], [6.398, 4.121, 21.36], [10.239, 9.37, 20.854], [0.169, 10.351, 13.914], [6.266, 5.203, 16.663], [0.759, 9.378, 16.971], [7.748, 0.385, 15.269], [7.912, 3.306, 15.421], [4.738, 9.972, 14.822], [9.465, 8.959, 15.176], [0.601, 1.782, 13.849], [9.671, 1.152, 10.509], [10.29, 5.628, 13.568], [4.81, 1.194, 11.169], [3.052, 0.623, 15.462], [10.362, 9.329, 12.237], [9.465, 2.202, 12.884], [6.309, 7.627, 19.259], [4.387, 6.036, 14.581], [2.769, 5.557, 18.933], [5.261, 2.715, 12.182], [5.658, 2.028, 14.145], [2.349, 7.841, 17.244]]}, "structure_after_r2SCAN": {"cell_angstrom": [10.5, 10.5, 28.0], "elements": "O Si Si Si O O O Si O O O O O O O Si O O Si Si O O Si O O Si O O Si O Si O Si O Si O O O Si O O O O O Si Si O O O Si O O O O Si O O Si O O O O O Si O Si O Si Si Si O O O O Hf O O O Hf Hf O Hf O Hf Hf O O Hf O O O O Hf O O O O Hf Hf O O O Hf O O Hf O O O O Hf O Hf Hf O O Hf Hf Hf O O O O O O O O O Hf O O Hf Hf Hf Hf O O O O Hf O O O O O O La La Mg O Mg O O Mg O O O Mg Mg O Mg", "tags": "00010101100101010011101101110001011110000001000010010101011110101100010112121211111222221212111212222222112122211212121121221211112122121122211111111111111111111", "positions_angstrom": [[7.743, 0.365, 5.452], [9.655, 6.299, 8.07], [7.18, 1.645, 6.327], [8.689, 5.204, 10.644], [1.966, 5.513, 5.654], [2.749, 4.012, 9.56], [10.245, 7.582, 7.285], [2.557, 9.151, 10.134], [1.422, 10.266, 10.785], [6.762, 8.245, 5.257], [7.498, 1.3, 7.905], [8.584, 8.928, 12.669], [8.402, 5.485, 7.42], [4.11, 9.263, 10.534], [0.429, 5.288, 7.992], [5.822, 5.914, 13.453], [3.124, 0.401, 6.678], [3.268, 7.054, 7.416], [1.799, 6.828, 11.833], [2.402, 3.797, 11.125], [9.2, 3.657, 10.343], [9.973, 4.476, 5.7], [6.04, 6.256, 10.586], [6.889, 7.596, 10.941], [5.882, 6.712, 7.245], [7.148, 8.333, 12.36], [7.106, 5.142, 10.138], [6.82, 10.109, 10.039], [1.796, 0.036, 7.548], [5.55, 1.588, 6.127], [4.544, 6.226, 8.003], [0.51, 7.418, 12.599], [3.195, 3.532, 8.095], [9.345, 6.377, 9.654], [8.895, 2.353, 11.259], [8.909, 5.492, 12.172], [7.351, 2.214, 11.762], [1.057, 1.199, 8.443], [6.973, 10.341, 8.454], [4.412, 6.795, 5.118], [4.245, 4.676, 7.62], [9.366, 8.758, 5.266], [4.045, 2.17, 8.203], [5.313, 5.788, 11.935], [7.913, 9.271, 5.846], [8.308, 4.665, 6.023], [7.144, 5.593, 5.219], [2.264, 9.379, 8.594], [3.573, 3.515, 12.124], [2.872, 6.86, 5.838], [5.365, 10.351, 8.096], [4.826, 6.485, 9.554], [7.734, 9.245, 7.495], [1.993, 7.686, 10.469], [6.051, 6.814, 5.633], [1.391, 2.429, 11.013], [7.751, 3.126, 5.997], [5.405, 10.216, 10.948], [6.642, 7.342, 13.591], [3.107, 7.203, 12.736], [9.4, 6.298, 15.035], [1.903, 3.441, 7.083], [3.312, 8.095, 15.25], [0.908, 4.65, 6.56], [1.587, 5.206, 11.587], [3.162, 6.793, 14.317], [0.64, 10.018, 6.577], [0.274, 8.526, 6.086], [4.538, 0.976, 7.245], [0.806, 1.207, 10.093], [1.712, 7.989, 5.448], [5.99, 9.544, 12.381], [8.792, 9.429, 17.426], [2.488, 5.814, 20.89], [5.19, 2.486, 18.616], [10.461, 2.319, 20.683], [8.911, 1.6, 18.037], [2.489, 9.315, 20.893], [10.426, 9.382, 18.503], [10.53, 5.787, 18.508], [6.071, 2.144, 16.81], [5.918, 5.735, 18.39], [8.72, 6.16, 17.889], [3.954, 9.313, 22.29], [6.619, 0.57, 21.188], [7.734, 2.322, 20.891], [5.206, 5.82, 20.706], [6.619, 7.568, 21.188], [3.55, 3.63, 15.644], [5.249, 0.567, 22.663], [4.368, 4.306, 18.324], [8.065, 4.07, 22.707], [5.162, 9.018, 18.534], [5.977, 9.551, 16.787], [3.568, 1.548, 18.257], [7.731, 9.32, 20.893], [1.685, 5.91, 17.264], [3.954, 2.313, 22.29], [9.211, 2.319, 22.271], [10.504, 7.569, 22.638], [8.063, 0.571, 22.706], [10.46, 5.818, 20.683], [3.953, 5.814, 22.288], [5.206, 9.319, 20.707], [10.141, 4.168, 17.155], [7.466, 0.518, 17.171], [2.806, 7.563, 22.706], [6.311, 0.488, 18.984], [2.806, 4.064, 22.706], [5.25, 7.565, 22.663], [1.375, 0.564, 21.171], [0.875, 7.625, 19.011], [5.479, 3.575, 15.414], [1.374, 4.064, 21.168], [3.33, 9.404, 17.944], [2.806, 0.563, 22.711], [2.417, 0.509, 17.06], [9.211, 5.818, 22.27], [10.6, 2.453, 18.391], [1.223, 4.136, 19.129], [10.505, 4.065, 22.639], [0.968, 0.577, 18.939], [10.502, 0.568, 22.639], [5.25, 4.067, 22.664], [1.89, 5.871, 14.631], [5.207, 2.32, 20.707], [4.221, 7.007, 18.177], [6.479, 4.511, 13.834], [8.514, 5.027, 16.172], [0.674, 3.621, 14.305], [2.489, 2.312, 20.892], [7.811, 1.946, 13.919], [1.374, 7.565, 21.168], [9.21, 9.318, 22.271], [1.672, 4.18, 15.85], [7.733, 5.819, 20.891], [1.238, 2.191, 16.778], [6.698, 4.019, 19.143], [8.064, 7.568, 22.705], [6.619, 4.069, 21.189], [10.46, 9.318, 20.683], [0.272, 10.348, 13.773], [6.454, 5.151, 16.522], [0.951, 9.319, 16.803], [7.867, 0.32, 15.112], [8.124, 3.206, 15.333], [4.93, 9.945, 14.706], [9.641, 8.89, 15.036], [0.714, 1.774, 13.642], [9.704, 1.126, 10.437], [10.403, 5.535, 13.433], [4.812, 1.131, 11.16], [3.224, 0.581, 15.306], [10.456, 9.3, 12.123], [9.526, 2.21, 12.767], [6.524, 7.581, 19.096], [4.572, 5.968, 14.487], [2.983, 5.505, 18.738], [5.318, 2.675, 12.104], [5.77, 2.016, 14.036], [2.548, 7.799, 17.079]]}, "run_times": ["melt and quench of 2 cells with the learned potential PET-MAD, 64 runs (161 atoms): 1,964 to 5,217 s each on 4 vCPUs (AMD EPYC, Intel Xeon).", "r²SCAN relaxation, 127 runs (161 atoms): 102 to 968 s each on 16 vCPUs (AMD EPYC, Intel Xeon).", "HSE06 single point, 4 runs (161 atoms): 380 to 702 s each on 16 vCPUs (AMD EPYC, Intel Xeon)."]}